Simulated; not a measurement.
{"formula": "CsSeCN", "space_group": "Pnma", "property": "large polarons", "method": {"name": "r²SCAN+rVV10, by Fröhlich's model and Feynman's solution of it, from the band masses, the Born charges and the vibrations at Γ, with the response to a field in r²SCAN", "program": "dft", "known_error": "In our tests on six simple semiconductors and halides, the electrons' coupling lay within 20% of the value that follows from measurements in five (listed by Devreese, arXiv:cond-mat/0004497) and was half of it in CuCl (whose measured phonon we took from memory), and holes, edges of d or f bands and compounds of Pb, Bi or Po weren't tested."}, "notes": ["Spin–orbit coupling is left out. Where an edge is made of the levels of Se, other than s levels, it can change that carrier's mass severalfold, and the other values change with the mass.", "Masses are in electron masses, at the polar phonons' energy from each band edge, and α is the Fröhlich coupling. The model leaves out short-range forces, which can trap a carrier whatever its α.", "Here k is in the reciprocal vectors of the cell that is given.", "The remaining notes are on the crystal's structure and ground state.", "The gap in r²SCAN+rVV10 is typically 20 to 30% too narrow, by our tests."], "structure": {"cell": {"a": 8.086, "b": 6.3, "c": 8.483}, "sites": [["Cs", "4c", 0.1803, 0.25, 0.1147], ["C", "4c", 0.1828, 0.25, 0.5564], ["N", "4c", 0.2968, 0.25, 0.4703], ["Se", "4c", 0.0156, 0.25, 0.6939]], "relaxed_in": "r²SCAN+rVV10", "starting_structure": "a calculated one from the Open Quantum Materials Database"}, "values": {"electron_frohlich_coupling": 4.21, "electron_polaron_binding_meV": 72, "electron_polaron_mass_m_e": 2.7, "hole_frohlich_coupling": null, "hole_polaron_binding_meV": null, "hole_polaron_mass_m_e": null, "mean_longitudinal_polar_phonon_meV": 16}, "ground_state": {"method": "r²SCAN+rVV10", "program": "dft", "energy_above_hull_meV_per_atom": 125, "magnetic_order": "none"}, "notes_on_the_results": {"notes": ["ε∞ is 2.95 and ε₀ is 5.12, and 1/ε∞ − 1/ε₀, as a mean over directions, is 0.143. The longitudinal polar modes that screen most lie between 10 and 20 meV.", "Electrons, at a point near k = (0, 0.24, 0.49): the conductivity mass is 0.89, and α uses ⟨√m⟩² = 0.95, over 2 bands. Summed over the polar modes, α is 4.21, and with a mean phonon of 16 meV the length √(ħ/2mω) is 15.7 Å. The polaron is bound by 72.4 meV, and its mass is 2.7. With the band's anisotropy, the coupling adds to the polaron's mass, to first order, as α = 4.63 would in a round band. The bands' mixing, which is left out, would make the polaron heavier. By direction and band, the masses run from about 0.51 to 2.3 or more, so one mass stands for them only roughly.", "Holes, at a point near k = (0, 0, 0.33): the conductivity mass is 3.1, and α uses ⟨√m⟩² = 5.7. Summed over the polar modes, α is 10.24, and with a mean phonon of 16 meV the length √(ħ/2mω) is 6.4 Å. The polaron is bound by 229 meV, and its mass is 1200. With the band's anisotropy, the coupling adds to the polaron's mass, to first order, as α = 17.85 would in a round band. By direction and band, the masses run from about 1.2 to 75 or more, so one mass stands for them only roughly. The polaron's binding and mass are unsure, since so strongly coupled a carrier may well trap itself and hop, which a large polaron's model doesn't describe. Many carriers would lie further from the edge than the band was followed, so the conductivity mass and the polaron's mass are rough. None of these numbers for the holes counts as a value, since in some directions their band turns back short of the energy at which its mass is fitted, so that the fitted masses jump from one direction to the next, and since in r²SCAN+rVV10 another valley at the zone-boundary point k = (0, 0.5, 0.5), or a flat stretch of the band, lies within 0.05 eV of their edge, and the model leaves that out.", "Each band within 0.12 eV of an edge is calculated out to 0.4 Å⁻¹ from it, and interpolated smoothly between the calculated directions. The conductivity mass is from the carriers' mean squared speed in those bands, by Boltzmann's weights. Their kT is set to two fifths of the phonons' energy, so that a parabolic band's current would be carried at that energy.", "For the coupling and the range of masses, a band is taken as a parabola in each direction, which understates α and the polaron's mass where it flattens further out. Where it doesn't reach the phonons' energy, the parabola is fitted where it comes nearest to that, and is rough. In the coupling, a split-off band counts by its Boltzmann factor at 300 K, or is left out if it's over 0.04 eV away and flat in some direction. A polaron's mass is the conductivity mass times the factor that Feynman's whole solution gives for the ellipsoid that best fits its band."]}, "run_times": {"this_property": ["r²SCAN+rVV10 finite-difference Γ-point phonons with their ground state (16 atoms, 24 k-points): 76 s on 16 vCPUs (AMD EPYC).", "r²SCAN DFPT permittivity and Born charges with their ground state (16 atoms, 24 k-points, further k-points of its own for the field's response): 14 s on 16 vCPUs (AMD EPYC).", "r²SCAN+rVV10 single point with band energies, 2 runs (16 atoms, 24 k-points): 8 s (bands at 106 k-points) and 17 s (bands at 204 k-points) on 16 vCPUs (AMD EPYC).", "r²SCAN+rVV10 single point with band energies, 4 runs (16 atoms, 24 k-points): from 7 s (bands at 1 k-point) to 13 s (bands at 4 k-points) on 4 vCPUs, summing to 39 s.", "Together these used 33 vCPU-minutes."]}}